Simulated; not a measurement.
{"formula": "LaHICl", "space_group": "P6_3mc", "property": "lattice thermal conductivity", "of": {"temperature_K": 300}, "method": {"name": "the phonons' Boltzmann equation with three-phonon, four-phonon and isotope scattering, and wave-like tunnelling between branches, on forces from r²SCAN+rVV10", "program": "The DFT code, phono3py 4.13 and FourPhonon 1.3, with our own scripts for the force constants", "known_error": "In our test of r²SCAN+rVV10 near 300 K on 14 crystals of layers or chains, and none of molecules, it was typically a factor of 1.4 from the measured value, and mostly too high. None of those was a metal or a magnet, or held hydrogen."}, "notes": ["I and Cl are ordered here on sites with like surroundings, over which a real sample may mix them at random. The conductivity is the ordered model's. Scattering by disorder is left out, so the disordered alloy's may be several times lower, above all where it mixes unlike masses.", "The conductivity is a mean over directions, for the perfect lattice as it is at 0 K, whether or not that survives to this temperature.", "The force constants were fitted to the forces in 108 randomly displaced supercells, with Born charges found by perturbation theory with r²SCAN.", "Across weak bonds the value is the least sure: in three layered crystals, other random supercells moved it by 11 to 24%, and the ratio of the best direction to the worst by up to 37%.", "The strongest bonds set the cubic forces' share, which says little of a loosely held atom.", "The carriers' medians are weighted by the heat that each mode carries, and that of the free path needn't be the product of the other two. These medians follow whichever modes still carry the heat, so more scattering can raise them.", "The carriers' speed along a direction is only its part that way, and the figures that name no direction are of the mean.", "Branches are counted from the lowest at each wavevector.", "The phonons' mesh has 1,445 wavevectors, and a listed mode's share of the heat is that of all its equivalent wavevectors together. The modes nearest Γ also stand for the longer waves that the mesh misses, so their shares, and those of the lowest frequencies, depend on the mesh.", "Tunnelling between branches is in the conductivity, and is left out of the shares of the heat and of the medians.", "The grains' walls are taken to scatter every phonon. The values by axis within one grain include tunnelling.", "Hydrogen's zero-point motion is large, and its effect on the force constants is left out. In our test, r²SCAN gave LiH 1.5 times its measured conductivity, and NaH 3 times a pressed pellet's.", "Wavevectors q are in the reciprocal axes of the conventional cell.", "The values leave out spin–orbit coupling.", "The remaining notes are on the crystal's structure and ground state.", "The gap of a halide in r²SCAN+rVV10 is typically 25 to 35% too narrow, by our tests.", "With spin–orbit coupling a gap in r²SCAN+rVV10 is usually too narrow, so it needn't be nearer the real one than the gap without."], "caution": "Some of these results are doubtful; see the notes after them.", "values": {"conductivity_W_per_m_K": 5.6, "conductivity_by_axis_W_per_m_K": {"a": 7.9, "b": 7.9, "c": 1.1}, "isotopically_pure_conductivity_W_per_m_K": 5.7, "conductivity_in_100_nm_grains_W_per_m_K": 3.7, "conductivity_by_axis_within_one_100_nm_grain_W_per_m_K": {"a": 5.3, "b": 5.3, "c": 0.53}, "frequency_below_which_heat_is_carried_in_100_nm_grains_cm-1": {"50%": 58, "90%": 129}, "percent_of_heat_by_the_lowest_three_branches_in_100_nm_grains": 37, "lattice_thermal_diffusivity_mm2_per_s": 4.5, "isochoric_heat_capacity_MJ_per_m3_K": 1.25, "heat_carriers": {"median_free_path_nm": 39, "median_speed_km_per_s": 2.0, "median_lifetime_ps": 16, "percent_of_heat_capacity_that_carries_half_the_heat": 3.1}, "heat_carriers_along_the_best_direction": {"median_speed_km_per_s": 1.6, "median_lifetime_ps": 15, "percent_of_heat_capacity_that_carries_half_the_heat": 2.2}, "heat_carriers_along_the_worst_direction": {"median_speed_km_per_s": 1.3, "median_lifetime_ps": 61, "percent_of_heat_capacity_that_carries_half_the_heat": 0.16}, "frequency_below_which_heat_is_carried_cm-1": {"50%": 47, "90%": 114}, "percent_of_heat_by_frequency_cm-1": {"0 to 20": 10, "20 to 40": 30, "40 to 60": 27, "60 to 80": 14, "80 to 100": 5, "100 to 120": 5, "120 to 140": 4, "over 140": 5}, "percent_of_heat_by_branch": {"1": 12, "2": 13, "3": 16, "4": 15, "5": 18, "6": 12, "7 to 24": 15}, "modes_that_carry_the_most_heat": [{"branch": 4, "at": "q = (1/17, 0, 1/5)", "equivalent_wavevectors": 12, "frequency_cm-1": 24, "speed_km_per_s": 3.9, "lifetime_ps": 68, "percent_of_heat": 4.8}, {"branch": 3, "at": "q = (1/17, 0, 0)", "equivalent_wavevectors": 6, "frequency_cm-1": 23, "speed_km_per_s": 4.1, "lifetime_ps": 78, "percent_of_heat": 3.6}, {"branch": 2, "at": "q = (1/17, 0, 1/5)", "equivalent_wavevectors": 12, "frequency_cm-1": 15, "speed_km_per_s": 2.4, "lifetime_ps": 76, "percent_of_heat": 2.0}, {"branch": 2, "at": "q = (1/17, 0, 0)", "equivalent_wavevectors": 6, "frequency_cm-1": 14, "speed_km_per_s": 2.5, "lifetime_ps": 120, "percent_of_heat": 2.0}, {"branch": 5, "at": "q = (1/17, 0, 2/5)", "equivalent_wavevectors": 12, "frequency_cm-1": 27, "speed_km_per_s": 3.2, "lifetime_ps": 46, "percent_of_heat": 1.9}, {"branch": 5, "at": "q = (1/17, 1/17, 1/5)", "equivalent_wavevectors": 12, "frequency_cm-1": 40, "speed_km_per_s": 3.8, "lifetime_ps": 26, "percent_of_heat": 1.4}, {"branch": 5, "at": "q = (2/17, 1/17, 1/5)", "equivalent_wavevectors": 24, "frequency_cm-1": 57, "speed_km_per_s": 3.3, "lifetime_ps": 18, "percent_of_heat": 1.3}, {"branch": 1, "at": "q = (1/17, 0, 1/5)", "equivalent_wavevectors": 12, "frequency_cm-1": 12, "speed_km_per_s": 1.7, "lifetime_ps": 96, "percent_of_heat": 1.3}], "heat_capacity_weighted_anharmonic_linewidth_percent_of_frequency": 1.1, "cubic_forces_at_classical_thermal_displacements_percent_of_harmonic": 20, "four_phonon_percent_of_heat_carrying_phonons_scattering": 7, "tunnelling_percent_of_conductivity": 1}, "structure": {"cell": {"a": 4.132, "c": 14.163}, "sites": [["La", "2a", 0, 0, 0], ["H", "2b", "1/3", "2/3", 0.0037], ["I", "2b", "1/3", "2/3", 0.6573], ["Cl", "2b", "1/3", "2/3", 0.3794]], "relaxed_in": "r²SCAN+rVV10", "starting_structure": "a calculated one from the Open Quantum Materials Database"}, "ground_state": {"method": "r²SCAN+rVV10", "program": "dft", "energy_above_hull_meV_per_atom": 3, "magnetic_order": "none"}, "notes_on_the_results": {"notes": ["The conductivity would be 9% higher without four-phonon scattering, and 5% lower in the relaxation-time approximation.", "Our own correction for the longest sound waves, which phono3py's mesh samples poorly, gives 7% of the conductivity.", "By the fitted force constants, the lowest optical mode at Γ is 19 cm⁻¹, moving the atoms mostly perpendicular to c, with 47% of its kinetic energy on La, 42% on I and 11% on Cl; and the lowest mode of the waves that double the cell, at A, is 13 cm⁻¹, moving the atoms mostly perpendicular to c, with 47% of its kinetic energy on La, 42% on I and 11% on Cl. Under 40 cm⁻¹ the fit can be off by tens of cm⁻¹, and can hide a weak instability. A mode can be low because its atoms are heavy, so these shares needn't show which atom is held most loosely.", "A separate calculation of its harmonic spectrum, by frozen waves, found no imaginary mode at its own wavevectors."]}, "run_times": {"this_property": ["Drawing of randomly displaced supercells: 2 s on 4 vCPUs (AMD EPYC).", "r²SCAN+rVV10 single point, 108 runs: from 9 s (24 atoms, 4 k-points) to 52 s (40 atoms, 4 k-points) on 4 vCPUs (Intel Xeon), summing to 53 min.", "r²SCAN+rVV10 single point, 4 runs: from 10 s to 37 s (both of those: 24 atoms, 18 k-points) on 16 vCPUs (Intel Xeon), summing to 1.8 min.", "r²SCAN DFPT permittivity and Born charges with their ground state (8 atoms, 72 k-points, further k-points of its own for the field's response): 45 s on 4 vCPUs (Intel Xeon).", "phono3py and FourPhonon, phonon Boltzmann transport with three-phonon scattering and randomly sampled four-phonon processes, after a fit of force constants to given forces (8 atoms, 1,445 three-phonon q-points): 3.1 min on 16 vCPUs (AMD EPYC).", "Together these used 4.9 vCPU-hours."]}}